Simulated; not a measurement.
{"material": "amorphous SiO₂/largely crystalline HfO₂ with an oxide layer of 75% Th and 25% Mo", "family": "dipole layers between amorphous silica and largely crystalline hafnia", "design": {"dopant": "Mo", "codopant": "Th", "share": 75}, "added_cations_1e14_per_cm2": {"Mo": 1.81, "Th": 5.44}, "method": "Learned potentials made this structure. NEP89 quenched the two films, and PET-MAD relaxed them, and then, with every mass set to 25 u, melted the middle of the stack at 5000 K, held it at 3200 K for 4.5 ps, cooled it to 1400 K in 9 ps and then to 100 K, and relaxed it. r²SCAN at 500 eV (PAW, Γ point, dipole correction) then relaxed it for up to 12 steps, towards 0.12 eV/Å. Atoms tagged 0 stayed where the potentials put them, and those tagged 2 moved as one body. The undoped stacks' and crystalline oxides' values were calculated beforehand in the DFT code, with the same PAW files. A threshold shift is the vacuum step of a blank, which is the same stack with a layer of HfO₂, less this stack's.", "check_against_measurements": "This method missed its check: for six elements, differences between mean shifts were 0.32 V off, where 0.25 was allowed and predicting no change gives 0.44. That supports a large change's direction, and not its size. The other quantities are unchecked. No measured shift was compared for Mo. No measured shift was compared for Th.", "limits": "There is no silicon channel, gate metal or fixed charge, and the layer was put at the interface by hand. The potentials have no explicit long-range electrostatics. PET-MAD's energies favour large dipoles more than r²SCAN's do, so it probably exaggerates differences between layers. The slab's free faces can set its gap. The melt's height is fixed by an assumed volume for each oxide, which the added thickness mostly repeats.", "note": "This is one small glass. Its step scatters from glass to glass by 0.6 to 1.2 V, depending on the layer, so only the mean of many is a prediction. A state's shares are as the DFT code divides it among the atoms, and another division would give other shares.", "zero_of_the_shifts": "The blank only adds HfO₂ to HfO₂, which should shift nothing, yet its vacuum step lies 0.26 ± 0.05 V from that of the stack with no layer, for an unknown cause. So the zero of these shifts is unsure by about that much, and those from the blank were mostly more negative than the measured ones.", "threshold_shift_of_all_cells_V": {"mean": -0.302, "standard_error": 0.068, "cells": 125, "mean_from_the_stack_with_no_layer": -0.033}, "r2SCAN": {"vacuum_step_hafnia_less_silica_eV": -1.195, "slab_gap_eV": 2.653, "highest_filled_state_shares": {"Si": 0.0, "O": 0.95, "Hf": 0.02, "Mo": 0.01, "Th": 0.02}, "lowest_empty_state_shares": {"Si": 0.0, "O": 0.38, "Hf": 0.02, "Mo": 0.55, "Th": 0.06}, "threshold_shift_V": -0.198, "largest_force_left_eV_per_angstrom": 0.097, "dopants": {"Mo": {"effective_coordination_number": 4.85, "oxygen_bond_angstrom": 1.848, "share_of_its_oxygens_on_Si": 0.0, "share_of_its_oxygens_on_Hf": 0.7}, "Th": {"effective_coordination_number": 5.6, "oxygen_bond_angstrom": 2.322, "share_of_its_oxygens_on_Si": 0.18, "share_of_its_oxygens_on_Hf": 0.68}}, "Si_O_Si_bridges": 45, "oxygens_on_one_Si": 6, "O_O_bonds": 0}, "structure_from_the_learned_potentials": {"cell_angstrom": [10.5, 10.5, 30.0], "elements": "Si O O O O O O O O O Si Si O Si O O O O O Si O O Si Si Si O O Si O O O O O Si Si Si Si O O O Si O Si O O Si O Si O O O O O O O Si Si O O Si O Si Si O O Si O O O O O Si Hf Hf O Hf Hf O O O Hf O Hf O O O O O O O O O O O Hf Hf O O O O O O O O O O O Hf O O O Hf O Hf Hf O Hf O O Hf O Hf Hf O O Hf O O Hf O O Hf Hf O Hf O O O Hf O Hf O O Hf O O Mo Th O O Th O O O Th O Th Th Th O O O Mo O O O O O O O", "tags": "01001000000011111010000110011010001111010101011010101011001001100001111011121212221222222221112211222112122112121211121212221112211121211112122111111111111111111111111111", "positions_angstrom": [[1.001, 0.464, 6.221], [0.82, 9.044, 9.723], [0.733, 9.462, 5.594], [10.414, 1.648, 5.879], [5.197, 9.153, 14.924], [9.079, 9.995, 8.558], [3.467, 5.588, 7.433], [7.79, 6.24, 5.233], [2.524, 7.428, 5.608], [0.857, 7.606, 7.546], [3.625, 1.691, 6.685], [9.263, 5.832, 5.816], [7.81, 1.568, 12.942], [6.236, 6.766, 12.625], [3.414, 0.994, 15.16], [7.932, 3.919, 12.228], [10.004, 5.316, 11.776], [1.061, 4.887, 7.782], [1.044, 0.048, 12.442], [0.24, 6.236, 8.176], [2.949, 3.075, 7.171], [9.174, 3.035, 7.912], [0.988, 7.881, 5.943], [8.461, 5.212, 11.333], [4.472, 4.573, 12.936], [4.939, 6.402, 5.285], [7.831, 2.153, 5.855], [0.693, 1.292, 11.483], [0.284, 6.561, 9.774], [4.55, 7.909, 7.365], [4.625, 1.934, 10.052], [6.599, 3.22, 7.912], [0.977, 0.293, 7.827], [2.572, 4.368, 8.045], [8.444, 2.403, 11.745], [0.08, 10.276, 9.038], [0.612, 7.83, 10.755], [7.292, 9.142, 10.416], [10.41, 6.859, 5.223], [5.633, 8.209, 12.183], [3.802, 6.824, 6.4], [7.971, 2.308, 10.174], [9.294, 2.764, 6.289], [8.131, 4.793, 9.754], [5.089, 1.95, 6.017], [5.746, 8.646, 10.65], [2.911, 4.007, 9.579], [7.906, 3.385, 8.89], [3.698, 3.551, 11.98], [3.947, 0.714, 7.918], [6.287, 6.707, 14.244], [9.305, 6.053, 7.44], [10.404, 0.896, 10.15], [6.349, 5.993, 7.395], [2.078, 1.953, 10.994], [3.371, 2.812, 10.59], [7.565, 9.588, 8.889], [6.233, 4.165, 5.458], [1.928, 7.872, 11.777], [6.339, 5.727, 5.788], [6.504, 0.295, 8.663], [4.964, 0.575, 9.181], [1.046, 8.941, 12.814], [2.498, 0.951, 5.773], [7.126, 8.416, 7.87], [6.422, 2.822, 6.326], [9.533, 4.225, 5.563], [10.162, 8.337, 12.026], [5.568, 7.334, 9.683], [3.367, 5.303, 13.875], [4.699, 9.811, 10.188], [5.906, 7.376, 8.1], [6.954, 0.079, 18.519], [6.784, 8.091, 15.746], [8.644, 1.227, 18.472], [8.723, 7.026, 24.348], [3.508, 0.113, 18.816], [1.719, 8.28, 22.764], [3.441, 9.573, 21.107], [1.722, 0.305, 22.959], [3.472, 9.692, 23.248], [5.222, 8.28, 22.766], [5.258, 8.377, 20.709], [10.475, 5.876, 24.772], [3.472, 3.069, 24.719], [8.722, 5.553, 22.962], [10.472, 8.316, 24.721], [5.22, 3.029, 22.762], [6.968, 3.068, 24.718], [6.971, 8.318, 24.723], [3.473, 0.629, 24.772], [6.865, 9.867, 16.645], [3.411, 4.226, 21.119], [1.965, 9.264, 18.914], [3.472, 4.441, 23.247], [10.472, 9.69, 23.25], [5.256, 9.54, 19.128], [0.082, 2.172, 16.582], [10.473, 3.067, 24.717], [6.971, 0.628, 24.777], [1.722, 3.03, 22.763], [3.517, 1.772, 20.147], [9.408, 4.745, 14.634], [3.473, 5.878, 24.775], [0.388, 1.533, 19.982], [8.721, 8.28, 22.766], [5.224, 0.304, 22.958], [0.093, 0.78, 17.958], [8.897, 3.947, 18.959], [5.221, 5.555, 22.959], [8.258, 9.126, 18.879], [6.972, 9.691, 23.252], [10.448, 9.086, 21.054], [1.724, 7.025, 24.346], [5.155, 3.043, 20.576], [3.736, 7.082, 20.434], [8.572, 8.263, 20.571], [8.721, 0.304, 22.963], [5.255, 5.627, 12.021], [5.223, 1.776, 24.346], [4.973, 4.442, 19.029], [8.722, 1.776, 24.348], [5.221, 7.026, 24.348], [6.97, 5.879, 24.772], [7.004, 9.515, 21.204], [3.198, 5.544, 19.282], [1.407, 2.995, 14.191], [10.473, 0.628, 24.773], [1.723, 1.777, 24.346], [5.495, 3.886, 13.988], [1.727, 4.083, 19.001], [10.474, 5.253, 19.118], [6.97, 4.441, 23.247], [0.334, 6.434, 17.377], [10.473, 4.441, 23.247], [1.452, 8.793, 14.331], [6.918, 4.1, 21.018], [9.092, 6.475, 19.819], [1.818, 8.312, 20.641], [1.725, 5.555, 22.956], [2.011, 2.296, 15.979], [3.468, 8.319, 24.718], [8.721, 3.03, 22.764], [1.761, 2.86, 20.608], [8.623, 5.5, 17.037], [1.375, 6.507, 19.911], [4.882, 0.211, 15.828], [4.667, 5.168, 15.991], [10.11, 2.414, 12.022], [0.9, 6.304, 14.996], [1.803, 8.273, 16.546], [2.142, 1.211, 17.766], [6.084, 1.306, 15.063], [8.786, 7.611, 15.34], [7.467, 3.028, 14.705], [3.155, 3.753, 16.499], [1.054, 4.798, 13.265], [7.096, 5.425, 18.819], [8.689, 2.413, 20.476], [6.682, 7.059, 20.293], [5.075, 1.008, 17.544], [6.533, 3.986, 16.455], [9.701, 6.141, 15.804], [0.055, 4.096, 21.056], [7.65, 6.508, 11.857], [3.314, 6.421, 17.505], [6.47, 1.655, 19.946], [6.17, 6.835, 17.074], [3.64, 9.547, 16.937], [0.186, 9.636, 16.9]]}, "structure_after_r2SCAN": {"cell_angstrom": [10.5, 10.5, 30.0], "elements": "Si O O O O O O O O O Si Si O Si O O O O O Si O O Si Si Si O O Si O O O O O Si Si Si Si O O O Si O Si O O Si O Si O O O O O O O Si Si O O Si O Si Si O O Si O O O O O Si Hf Hf O Hf Hf O O O Hf O Hf O O O O O O O O O O O Hf Hf O O O O O O O O O O O Hf O O O Hf O Hf Hf O Hf O O Hf O Hf Hf O O Hf O O Hf O O Hf Hf O Hf O O O Hf O Hf O O Hf O O Mo Th O O Th O O O Th O Th Th Th O O O Mo O O O O O O O", "tags": "01001000000011111010000110011010001111010101011010101011001001100001111011121212221222222221112211222112122112121211121212221112211121211112122111111111111111111111111111", "positions_angstrom": [[1.001, 0.464, 6.221], [0.852, 9.005, 9.675], [0.733, 9.462, 5.594], [10.414, 1.648, 5.879], [4.936, 8.642, 14.846], [9.079, 9.995, 8.558], [3.467, 5.588, 7.433], [7.79, 6.24, 5.233], [2.524, 7.428, 5.608], [0.857, 7.606, 7.546], [3.625, 1.691, 6.685], [9.263, 5.832, 5.816], [7.746, 1.409, 12.837], [6.104, 6.605, 12.555], [3.133, 0.437, 15.036], [7.838, 3.822, 12.176], [9.924, 5.255, 11.801], [1.061, 4.887, 7.782], [0.959, -0.012, 12.518], [0.24, 6.236, 8.176], [2.949, 3.075, 7.171], [9.174, 3.035, 7.912], [0.988, 7.881, 5.943], [8.39, 5.128, 11.337], [4.355, 4.408, 12.975], [4.939, 6.402, 5.285], [7.831, 2.153, 5.855], [0.643, 1.213, 11.521], [0.273, 6.532, 9.774], [4.55, 7.909, 7.365], [4.588, 1.893, 10.075], [6.599, 3.22, 7.912], [0.977, 0.293, 7.827], [2.572, 4.368, 8.045], [8.376, 2.336, 11.704], [0.085, 10.245, 9.037], [0.598, 7.818, 10.73], [7.269, 9.115, 10.41], [10.41, 6.859, 5.223], [5.552, 8.082, 12.15], [3.802, 6.824, 6.4], [7.953, 2.265, 10.123], [9.294, 2.764, 6.289], [8.119, 4.776, 9.735], [5.089, 1.95, 6.017], [5.732, 8.594, 10.647], [2.869, 3.956, 9.578], [7.906, 3.385, 8.89], [3.507, 3.445, 12.003], [3.947, 0.714, 7.918], [6.196, 6.415, 14.144], [9.305, 6.053, 7.44], [10.345, 0.793, 10.203], [6.349, 5.993, 7.395], [2.011, 1.832, 10.927], [3.294, 2.733, 10.578], [7.565, 9.588, 8.889], [6.233, 4.165, 5.458], [1.865, 7.881, 11.795], [6.339, 5.727, 5.788], [6.504, 0.295, 8.663], [4.959, 0.549, 9.186], [0.901, 8.86, 12.82], [2.498, 0.951, 5.773], [7.126, 8.416, 7.87], [6.422, 2.822, 6.326], [9.533, 4.225, 5.563], [10.068, 8.326, 11.921], [5.564, 7.288, 9.672], [3.23, 5.049, 13.966], [4.698, 9.767, 10.168], [5.906, 7.376, 8.1], [6.506, -0.54, 18.49], [6.485, 7.548, 15.782], [8.205, 0.579, 18.41], [8.274, 6.319, 24.302], [3.115, -0.481, 18.67], [1.27, 7.573, 22.718], [3.004, 8.891, 21.102], [1.274, -0.401, 22.912], [3.023, 8.985, 23.201], [4.773, 7.573, 22.72], [4.809, 7.729, 20.66], [10.026, 5.169, 24.725], [3.023, 2.362, 24.672], [8.273, 4.847, 22.916], [10.023, 7.609, 24.674], [4.772, 2.323, 22.716], [6.519, 2.361, 24.672], [6.523, 7.612, 24.677], [3.024, -0.078, 24.726], [6.5, 9.362, 16.592], [2.964, 3.553, 21.064], [1.685, 8.552, 18.825], [3.024, 3.734, 23.201], [10.023, 8.984, 23.204], [4.81, 8.901, 19.078], [-0.352, 1.519, 16.289], [10.024, 2.361, 24.67], [6.522, -0.078, 24.731], [1.274, 2.324, 22.716], [3.076, 1.141, 20.03], [9.227, 4.213, 14.633], [3.024, 5.172, 24.728], [-0.033, 0.899, 19.837], [8.272, 7.574, 22.72], [4.775, -0.402, 22.912], [-0.368, 0.234, 17.783], [8.458, 3.267, 18.984], [4.772, 4.848, 22.913], [7.753, 8.44, 18.824], [6.523, 8.984, 23.206], [10.01, 8.435, 20.994], [1.275, 6.319, 24.3], [4.713, 2.394, 20.514], [3.291, 6.422, 20.415], [8.127, 7.604, 20.514], [8.272, -0.403, 22.917], [5.083, 5.465, 12.01], [4.774, 1.069, 24.3], [4.547, 3.81, 18.968], [8.273, 1.07, 24.301], [4.773, 6.319, 24.302], [6.522, 5.172, 24.726], [6.558, 8.856, 21.162], [2.746, 4.899, 19.27], [1.261, 2.542, 14.024], [10.024, -0.078, 24.726], [1.274, 1.071, 24.299], [5.359, 3.605, 13.96], [1.272, 3.438, 18.934], [10.032, 4.627, 18.971], [6.522, 3.735, 23.201], [0.142, 5.846, 17.335], [10.024, 3.735, 23.2], [1.14, 8.596, 14.353], [6.475, 3.422, 20.973], [8.675, 5.834, 19.747], [1.388, 7.656, 20.575], [1.276, 4.849, 22.909], [1.634, 1.649, 15.78], [3.019, 7.612, 24.671], [8.272, 2.323, 22.717], [1.305, 2.216, 20.542], [8.517, 4.82, 17.155], [0.922, 5.829, 19.896], [4.609, -0.317, 15.729], [4.275, 4.523, 16.102], [10.051, 2.38, 11.988], [0.595, 5.935, 14.942], [1.477, 7.773, 16.495], [1.701, 0.53, 17.568], [5.804, 0.852, 15.015], [8.492, 7.036, 15.493], [7.234, 2.559, 14.751], [2.703, 3.098, 16.431], [0.894, 4.425, 13.236], [6.712, 4.778, 18.79], [8.274, 1.726, 20.455], [6.248, 6.403, 20.268], [4.702, 0.448, 17.5], [6.232, 3.451, 16.518], [9.456, 5.579, 15.827], [-0.386, 3.394, 21.022], [7.523, 6.399, 11.798], [2.958, 5.784, 17.498], [6.048, 1.005, 19.927], [5.834, 6.216, 17.029], [3.349, 8.974, 16.818], [-0.263, 8.993, 16.96]]}, "run_times": ["melt and quench of 2 cells with the learned potential PET-MAD, 64 runs (170 atoms): 2,316 to 6,025 s each on 4 vCPUs (AMD EPYC, Intel Xeon).", "r²SCAN relaxation, 127 runs (170 atoms): 137 to 1,621 s each on 16 vCPUs (AMD EPYC, Intel Xeon).", "HSE06 single point, 4 runs (170 atoms): 528 to 2,302 s each on 16 vCPUs (AMD EPYC, Intel Xeon)."]}